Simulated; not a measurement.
{"formula": "Ag2In2TeS3", "space_group": "C2", "property": "infrared spectrum", "method": {"name": "r²SCAN+rVV10, from the harmonic vibrations at Γ and the Born charges, with the response to a field in r²SCAN", "program": "dft", "known_error": "In our tests of r²SCAN on 200 measured infrared and Raman lines of 41 crystals, half of the frequencies were within 1.6% and nine in ten within 7%, soft ones worst, but no intensity was compared with a measurement."}, "notes": ["By symmetry, the optical modes are 10A + 11B, seen in both Raman and infrared spectra.", "Only a few kinds of bond are examined in naming a mode's motion, so it may also stretch others.", "The lines are at their harmonic, transverse frequencies. Stability away from Γ wasn't calculated. Intensities are areas, averaged over directions and for a mole of the formula as it's written. A relative one has the largest as 100. Brackets give the direction of the field that is absorbed. Only the main shares of the kinetic energy are given.", "The values leave out spin–orbit coupling.", "The remaining notes are on the crystal's structure and ground state.", "r²SCAN+rVV10 puts Cu's and Ag's filled d levels too high, so such a compound's gap is typically 0.6 to 1.1 eV too narrow, and can close."], "caution": "Some of these results are doubtful; see the notes after them.", "values": {"infrared_active_lines": 21, "strongest_line_cm-1": 272, "its_intensity_km_per_mol": 364, "total_intensity_km_per_mol": 2009, "highest_polar_longitudinal_frequency_cm-1": 336, "lines": [{"frequency_cm-1": 21, "symmetry": "B (⊥ b)", "relative_intensity": 0, "raman_active": true, "kinetic_energy": "Ag 70%"}, {"frequency_cm-1": 32, "symmetry": "A (∥ b)", "relative_intensity": 0, "raman_active": true, "kinetic_energy": "Ag 74%"}, {"frequency_cm-1": 49, "symmetry": "B (⊥ b)", "relative_intensity": 0, "raman_active": true, "kinetic_energy": "Ag 52%, In 33%"}, {"frequency_cm-1": 55, "symmetry": "A (∥ b)", "relative_intensity": 0, "raman_active": true, "kinetic_energy": "Ag 72%, In 17%"}, {"frequency_cm-1": 64, "symmetry": "B (⊥ b)", "relative_intensity": 0, "raman_active": true, "kinetic_energy": "In 52%, Ag 24%, Te 16%"}, {"frequency_cm-1": 69, "symmetry": "A (∥ b)", "relative_intensity": 0, "raman_active": true, "kinetic_energy": "In 61%, Ag 29%"}, {"frequency_cm-1": 101, "symmetry": "A (∥ b)", "relative_intensity": 3, "raman_active": true, "kinetic_energy": "Ag 53%, In 25%, Te 19%"}, {"frequency_cm-1": 122, "symmetry": "B (⊥ b)", "relative_intensity": 2, "raman_active": true, "kinetic_energy": "In 47%, Ag 40%"}, {"frequency_cm-1": 127, "symmetry": "B (⊥ b)", "relative_intensity": 11, "raman_active": true, "kinetic_energy": "Te 60%, Ag 35%"}, {"frequency_cm-1": 136, "symmetry": "A (∥ b)", "relative_intensity": 0, "raman_active": true, "kinetic_energy": "In 65%, Ag 25%"}, {"frequency_cm-1": 173, "symmetry": "A (∥ b)", "relative_intensity": 11, "raman_active": true, "kinetic_energy": "In 52%, Te 44%"}, {"frequency_cm-1": 174, "symmetry": "B (⊥ b)", "relative_intensity": 49, "raman_active": true, "kinetic_energy": "Te 52%, In 42%"}, {"frequency_cm-1": 211, "symmetry": "B (⊥ b)", "relative_intensity": 52, "raman_active": true, "kinetic_energy": "S 82%", "motion": "stretches Ag–S"}, {"frequency_cm-1": 214, "symmetry": "A (∥ b)", "relative_intensity": 47, "raman_active": true, "kinetic_energy": "S 83%", "motion": "stretches Ag–S"}, {"frequency_cm-1": 226, "symmetry": "B (⊥ b)", "relative_intensity": 21, "raman_active": true, "kinetic_energy": "S 96%", "motion": "stretches Ag–S"}, {"frequency_cm-1": 267, "symmetry": "A (∥ b)", "relative_intensity": 43, "raman_active": true, "kinetic_energy": "S 90%", "motion": "stretches In–S and Ag–S"}, {"frequency_cm-1": 272, "symmetry": "B (⊥ b)", "relative_intensity": 100, "raman_active": true, "kinetic_energy": "S 78%, In 20%", "motion": "stretches In–S and Ag–S"}, {"frequency_cm-1": 289, "symmetry": "A (∥ b)", "relative_intensity": 33, "raman_active": true, "kinetic_energy": "S 85%", "motion": "stretches In–S and Ag–S"}, {"frequency_cm-1": 306, "symmetry": "A (∥ b)", "relative_intensity": 48, "raman_active": true, "kinetic_energy": "S 86%", "motion": "stretches In–S"}, {"frequency_cm-1": 309, "symmetry": "B (⊥ b)", "relative_intensity": 98, "raman_active": true, "kinetic_energy": "S 89%", "motion": "stretches In–S"}, {"frequency_cm-1": 315, "symmetry": "B (⊥ b)", "relative_intensity": 32, "raman_active": true, "kinetic_energy": "S 93%", "motion": "stretches In–S"}]}, "structure": {"cell": {"a": 13.012, "b": 5.93, "c": 6.091, "beta": 116.75}, "sites": [["Ag", "4c", 0.1423, 0, 0.8636], ["In", "4c", 0.1276, 0.4635, 0.3885], ["Te", "2a", 0, 0.7439, 0], ["S", "2b", 0, 0.2295, 0.5], ["S", "4c", 0.2488, 0.2185, 0.2667]], "relaxed_in": "r²SCAN+rVV10", "starting_structure": "a calculated one, made by putting other elements into a structure from the Materials Project or the Crystallography Open Database and relaxing it with the learned potential PET-OMat"}, "ground_state": {"method": "r²SCAN+rVV10", "program": "dft", "energy_above_hull_meV_per_atom": 43, "magnetic_order": "none"}, "notes_on_the_results": {"notes": ["The second strongest line, at 309 cm⁻¹, is 98% as strong as the strongest, so a small error could make them change places.", "The Born charges, as means over directions and each element's atoms, are 1.14 for Ag, 2.90 for In, −1.43 for Te and −2.22 for S. A line's dipole needn't follow from the mean Born charges, since their principal values run from −2.12 to −0.95 for Te and from −3.11 to −1.55 for S."]}, "run_times": {"this_property": ["r²SCAN+rVV10 finite-difference Γ-point phonons with their ground state (8 atoms, 200 k-points): 2.0 min on 16 vCPUs (AMD EPYC).", "r²SCAN DFPT permittivity and Born charges with their ground state (8 atoms, 200 k-points, further k-points of its own for the field's response): 75 s on 16 vCPUs (AMD EPYC).", "Together these used 53 vCPU-minutes."]}}